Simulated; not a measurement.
{"formula": "KCr5O8", "space_group": "C2/m", "property": "altermagnetism and spin splitting", "method": {"name": "r²SCAN+U (U = 1 eV on Cr)", "program": "dft", "known_error": "Its classing of a given order agreed with a second analysis for all 137 antiferromagnets in our tests, so it is as sure as the calculated order and structure."}, "notes": ["The remaining notes are on the crystal's structure and ground state.", "In our tests on oxides, the gap in r²SCAN with a U missed measured ones by 0.5 eV on average, and was about as often too wide as too narrow.", "r²SCAN+U can choose the wrong magnetic order, or give one to a crystal that really has none."], "structure": {"cell": {"a": 14.878, "b": 2.962, "c": 7.322, "beta": 106.11}, "sites": [["K", "2a", 0, 0, 0], ["Cr", "2d", 0, 0.5, 0.5], ["Cr", "4i", 0.1585, 0, 0.4611], ["Cr", "4i", 0.2039, 0, 0.8343], ["O", "4i", 0.079, 0, 0.6354], ["O", "4i", 0.2665, 0, 0.3496], ["O", "4i", 0.3262, 0, 0.0234], ["O", "4i", 0.4147, 0, 0.6701]], "relaxed_in": "r²SCAN+U (U = 1 eV on Cr)", "starting_structure": "a calculated one from the Open Quantum Materials Database"}, "values": {"is_altermagnet": false, "largest_spin_moment_within_a_sphere_μB": 2.41}, "ground_state": {"method": "r²SCAN+U", "program": "dft", "energy_above_hull_meV_per_atom": 20, "magnetic_order": "antiferromagnetic"}, "notes_on_the_results": {"notes": ["In the calculated order, spins are opposed in all of the Cr2–Cr3 pairs at 2.63 Å and in all of the Cr3–Cr3 pairs at 2.85 Å. An element's sites are numbered as they come in the structure. The real crystal's pattern can be another.", "It isn't an altermagnet, since a translation takes one spin's atoms to the other's, which makes the two spins' bands the same at every k-point. None of the orders that were searched is one."]}}